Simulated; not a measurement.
{"formula": "La2AgAl3", "space_group": "Fmmm", "property": "optical response and colour of a metal", "method": {"name": "r²SCAN", "program": "dft", "known_error": "In our tests on 21 metals, its reflectance near 633 nm missed the measured one by 4 percentage points in the median, but by 19 to 28 in copper, TiN and AuAl₂, and in an earlier test by 38 in VN."}, "notes": ["The spectrum is that of independent particles, without local fields or spin–orbit coupling. The free electrons' damping isn't calculated, but taken as 0.1 eV. The transitions between bands are smeared by 0.1 eV, and their lifetimes, which would smooth peaks and dips, are left out.", "A reflectance is a flat surface's at normal incidence, and the colour is that of its mirror reflection in daylight. They and ε are means over polarisations. The film is free-standing and has that mean ε, and the sunlight is AM1.5G. The sphere is far smaller than the wavelength, and a value for a range is a mean over photon energy.", "r²SCAN misplaces the f levels of La, so the transitions from or to them are unreliable.", "The lowest plasmon is taken as the first energy at which ε₁ rises through zero with an ε₂ under 2, or under 5 if that zero is sharp. The strongest peak of energy loss can lie far higher. Over 8 eV ε₁ often grazes zero, so the plasmon can be many eV wide, and another zero could have counted. Its energy hasn't been tested against measurement."], "caution": "The crystal's structure or ground state is in some doubt; see the notes after the results.", "values": {"unscreened_plasma_energy_of_free_electrons_eV": 2.75, "least_unscreened_plasma_energy_over_polarisations_eV": 2.54, "polarisation_of_plasmon_and_onset": "along a", "lowest_plasmon_eV": 12.41, "interband_onset_eV": null, "reflectance_percent": {"450 nm": 50, "550 nm": 52, "633 nm": 51, "650 nm": 51}, "permittivity_at_633_nm": {"ε1": -0.2, "ε2": 17}, "interband_ε2": {"0.5 eV": 49, "0.75 eV": 32, "1 eV": 28, "1.25 eV": 25, "1.5 eV": 17, "2 eV": 16, "3 eV": 8.4, "5 eV": 8.5}, "plasmonic_quality_−ε1/ε2_at_633_nm": 0.01, "colour_CIELAB": {"L*": 77, "a*": -2, "b*": 2, "C*": 2}, "sunlight_absorbed_by_an_opaque_piece_percent": 46, "daylight_through_a_10_nm_film_percent": 29, "width_of_hyperbolic_range_eV": 0.0, "absorption_of_a_small_sphere_in_water_um2_per_um3": {"400 to 700 nm": 21, "700 to 1350 nm": 6.7}, "mean_interband_ε2_from_800_to_2500_nm": 28}, "structure": {"cell": {"a": 8.094, "b": 9.276, "c": 16.066}, "sites": [["La", "8f", 0.25, 0.25, 0.25], ["La", "8g", 0.2403, 0, 0], ["Ag", "8i", 0, 0, 0.1682], ["Al", "8i", 0, 0, 0.336], ["Al", "16m", 0, 0.2449, 0.417]], "relaxed_in": "r²SCAN", "starting_structure": "a calculated one from the Alexandria database"}, "ground_state": {"method": "r²SCAN", "program": "dft", "energy_above_hull_meV_per_atom": 42, "magnetic_order": "none"}, "notes_on_the_results": {"notes": ["The free electrons' plasma energy is 2.75 eV (2.9 along a, 2.8 along b and 2.5 along c). The plasmon is given for light polarised along a, where the crystal conducts best. That polarisation's ε₁ first rises through zero at 1.38 eV, but with an ε₂ of 19 that is too damped to count as a plasmon. The lowest zero that is sharp, or has little loss, is the plasmon at 12.41 eV.", "Up to 8 eV, the mean ε₂ of the transitions between bands has a local peak of 11 at 4.4 eV. For light polarised along a, the ε₂ of the transitions between bands is already over 1 at 0.3 eV, the lowest energy that is looked at, so no onset is given. A clear window, in which it stays under 1 just above the plasmon, is looked for only where the plasmon lies under 5 eV.", "At 633 nm, by axis, ε is −5.1 + 19i along a, 1.2 + 14i along b and 3.3 + 16i along c. Depending on the polarisation, it reflects 59% along a, 47% along b and 47% along c, a contrast of 12 points.", "Between 0.5 and 5 eV, a small sphere of it in water absorbs with its most prominent peak at 3.12 eV, where its cross-section for each volume is 38 μm² per μm³ and ε is −0.92 + 7.5i for the polarisation that absorbs most. By 5 eV that cross-section has risen further, to 67. The sphere's plasmon needs ε₁ near −3.5 and a small ε₂.", "From 1.76 eV to 2.47 eV, ε₁ is negative for one polarisation and positive for another, and that is the widest of several such stretches. But to count as hyperbolic it has to be larger in size than ε₂ in both, and no such range is 0.05 eV wide. Within that stretch it comes nearest at 2.08 eV, where ε is −5.5 + 16i along a, 2.1 + 14i along b and 3.6 + 16i along c.", "The remaining notes are on the crystal's structure and ground state.", "Another structure of this formula, one built by analogy with a form of Sr₂AgAl₃, in space group Cm, lies 29 meV per atom below the crystal."]}, "run_times": {"this_property": ["r²SCAN single point with independent-particle optics (12 atoms, 192 k-points, 48-point k-mesh for the optics, 184 bands, k·p interpolation between the k-points): 2.1 min on 4 vCPUs (AMD EPYC)."]}}